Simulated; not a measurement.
{"material": "amorphous Ta₅₁Te₄₉ oxide", "family": "optical oxide films and glasses", "design": {"base": "Ta", "second": "Te", "second_percent": 49, "third": null, "third_percent": 0, "fourth": null, "fourth_percent": 0}, "nominal_atomic_percent": {"O": 69.28, "Ta": 15.67, "Te": 15.05}, "method": "One cell of this glass, which learned potentials quenched from the melt and DFT then relaxed. One cell's values scatter about the glass's. Springs kept the hot anions from pairing. So fast a quench leaves more disorder than a real glass has, and the composition may really crystallise or unmix. VASP then calculated the cells in r²SCAN+rVV10 at one k-point, without spin. A learned potential proposes how the ions follow a strain or a field, and directions in which it slides are pinned. That can leave one cell's modulus a fifth too high. The moduli are Voigt's averages, an upper bound. Neighbours are counted within 1.32 times the cation's usual distance to its three nearest anions, and their means are over the cations. The mean bond length averages each kind of bond's median. The formation energy is from the elements' crystals and molecules, with no correction. The electrons' responses are plain r²SCAN's. The spectrum is of independent electrons on a finer mesh, with the empty bands raised by HSE06's shift. Tauc's line is fitted where α is 30,000 to 200,000 per cm, and no gap is given where it ends well below the cells' lowest transitions. The index is at 633 nm, from ε∞ in a finite field, with that spectrum's dispersion.", "check_against_measurements": {"summary": "Against measurements on dense films and bulk glasses of oxides and oxynitrides, this method's mean error, and its root-mean-square error in a change, were: density 1% low and 5% (45 cases); Young's modulus 18% low and 21% (29 cases); index 1% high and 3% (34 cases); dielectric constant κ 3% low and 37% (76 cases); Tauc gap 13% low and 23% (31 cases, and 1 with no value). Over amorphous materials of all sorts, they were 1% high and 2% for 50 bond lengths, and 1% high and 13% for 53 coordination numbers. No formation energy or thermal conductivity was compared.", "properties": {"density": {"bar": "met", "least_change_taken_as_resolved": "12%"}, "Young's modulus": {"bar": "missed, with an error in a change of 21% (23% among films), against a bar of 11% and 64% for predicting no change", "least_change_taken_as_resolved": "26%"}, "refractive index": {"bar": "missed, with an error in a change of 4.1% among films, against a bar of 3.5% and 19% for predicting no change", "least_change_taken_as_resolved": "7%"}, "dielectric constant κ": {"bar": "missed, with an error in a change of 37% (45% among films), against a bar of 15% and 90% for predicting no change", "least_change_taken_as_resolved": "57%"}, "Tauc gap": {"bar": "missed, with an error in a change of 23%, against a bar of 9% and 39% for predicting no change", "least_change_taken_as_resolved": "26%"}, "mean bond length": {"bar": "missed, with an error in a change of 2.7% among films, against a bar of 2% and 22% for predicting no change", "least_change_taken_as_resolved": "4%"}, "mean coordination number": {"bar": "missed, with an error in a change of 13% (15% among films), against a bar of 10% and 69% for predicting no change", "least_change_taken_as_resolved": "17%"}}}, "atoms_in_the_cell": {"O": 70, "Ta": 16, "Te": 15}, "density_g_per_cm3": 6.576, "youngs_modulus_gpa": 75.144, "mean_coordination": 4.774, "mean_bond_length_angstrom": 1.955, "formation_energy_ev_per_atom": -2.162, "static_dielectric_constant": 22.416, "refractive_index": 2.149, "tauc_gap_ev": 3.912, "bulk_modulus_gpa": 46.66, "shear_modulus_gpa": 30.507, "electronic_dielectric_constant": 4.383, "hse06_gap_between_levels_at_gamma_ev": 3.787, "failures": [], "structure_from_the_learned_potential": {"cubic_cell_side_angstrom": 11.4, "positions_angstrom": {"O": [[4.774, 1.242, 2.215], [3.412, 4.881, 6.487], [1.421, 5.104, 8.395], [6.535, 3.044, 2.66], [2.82, 8.41, 0.499], [8.768, 6.7, 10.301], [9.977, 8.945, 9.1], [1.936, 4.372, 0.808], [5.017, 8.484, 10.556], [5.37, 5.574, 8.256], [2.603, 4.76, 3.77], [6.996, 1.369, 4.705], [9.749, 2.902, 9.589], [1.894, 0.922, 6.366], [10.195, 6.883, 6.921], [1.22, 7.369, 2.584], [11.075, 7.742, 11.282], [7.987, 5.277, 2.555], [7.596, 9.367, 10.697], [7.749, 4.251, 7.507], [11.186, 5.108, 10.593], [6.492, 6.068, 0.384], [8.302, 11.141, 6.371], [5.614, 11.041, 9.391], [7.91, 10.677, 2.388], [8.664, 0.456, 9.233], [5.149, 5.655, 3.015], [7.028, 0.641, 0.068], [4.617, 3.411, 4.608], [3.877, 8.642, 2.835], [10.825, 0.422, 2.467], [10.67, 4.027, 7.378], [5.974, 5.476, 5.474], [3.03, 9.72, 5.284], [6.57, 2.323, 9.49], [7.822, 3.835, 11.333], [1.384, 10.09, 3.244], [10.703, 5.441, 1.719], [4.291, 1.346, 7.685], [4.207, 0.706, 4.777], [7.684, 9.468, 8.06], [1.345, 10.969, 0.6], [9.886, 3.045, 2.751], [5.735, 7.871, 6.637], [4.266, 10.751, 0.366], [6.925, 10.119, 4.556], [5.381, 10.597, 6.735], [8.902, 4.321, 5.044], [2.925, 1.63, 0.366], [9.481, 9.426, 3.947], [0.967, 8.294, 8.041], [3.379, 7.316, 7.745], [3.134, 6.512, 10.089], [3.68, 3.938, 9.508], [9.953, 6.756, 4.034], [3.224, 7.167, 5.051], [10.353, 9.584, 6.599], [0.048, 4.652, 4.297], [1.345, 2.819, 9.97], [1.277, 2.346, 2.988], [10.75, 0.534, 7.555], [10.08, 10.269, 0.115], [9.406, 1.617, 0.588], [8.192, 8.085, 5.732], [2.823, 10.004, 7.661], [11.015, 2.095, 5.29], [4.761, 3.948, 0.733], [6.059, 9.124, 1.437], [8.862, 8.155, 1.482], [0.852, 8.194, 5.333]], "Ta": [[6.807, 9.356, 6.42], [9.289, 8.63, 11.098], [0.079, 3.865, 9.251], [5.393, 1.951, 3.845], [2.374, 8.45, 6.652], [3.163, 3.429, 11.276], [9.703, 4.967, 3.352], [6.258, 4.684, 1.878], [3.611, 11.349, 6.396], [3.336, 5.381, 8.335], [9.325, 10.561, 7.948], [4.072, 5.398, 4.76], [2.139, 8.437, 3.707], [8.366, 1.974, 10.507], [6.136, 10.509, 11.149], [10.053, 8.103, 5.35]], "Te": [[3.184, 0.243, 1.622], [11.054, 2.153, 1.596], [7.726, 8.825, 2.872], [10.915, 7.254, 8.606], [3.183, 8.399, 9.984], [0.16, 0.384, 5.831], [6.117, 1.04, 8.171], [0.029, 10.141, 1.652], [0.672, 6.184, 0.682], [7.396, 5.393, 10.269], [9.117, 3.276, 6.603], [6.731, 6.096, 7.043], [4.582, 7.832, 1.247], [1.381, 3.406, 4.557], [8.362, 0.045, 4.285]]}}, "structure_relaxed_by_dft": {"cubic_cell_side_angstrom": 11.44, "positions_angstrom": {"O": [[4.785, 1.131, 2.188], [3.476, 4.884, 6.577], [1.482, 5.056, 8.486], [6.507, 3.031, 2.681], [3.034, 8.561, 0.503], [8.779, 6.707, 10.39], [10.037, 8.948, 9.125], [1.938, 4.443, 0.832], [5.067, 8.624, 10.288], [5.417, 5.587, 8.305], [2.543, 4.855, 3.831], [6.915, 1.337, 4.693], [9.854, 2.83, 9.647], [1.895, 0.873, 6.462], [10.17, 6.926, 6.96], [1.183, 7.418, 2.545], [11.103, 7.727, 11.285], [7.98, 5.263, 2.592], [7.609, 9.343, 10.735], [7.737, 4.276, 7.503], [11.218, 5.095, 10.649], [6.516, 5.979, 0.381], [8.309, 11.205, 6.416], [5.823, 11.109, 9.192], [8.006, 10.768, 2.438], [8.752, 0.43, 9.264], [5.117, 5.677, 3.046], [7.081, 0.578, 11.423], [4.552, 3.428, 4.56], [3.919, 8.483, 2.942], [10.932, 0.444, 2.456], [10.645, 4.158, 7.491], [5.968, 5.55, 5.51], [2.961, 9.749, 5.299], [6.652, 2.326, 9.498], [7.926, 3.799, 11.353], [1.429, 10.089, 3.198], [10.748, 5.459, 1.746], [4.297, 1.33, 7.698], [4.128, 0.729, 4.784], [7.765, 9.458, 8.07], [1.345, 10.97, 0.549], [9.901, 3.058, 2.795], [5.731, 7.923, 6.709], [4.236, 11.089, 11.367], [7.025, 10.144, 4.564], [5.443, 10.673, 6.62], [8.925, 4.354, 5.088], [2.74, 1.708, 0.694], [9.548, 9.439, 3.942], [0.937, 8.269, 7.987], [3.357, 7.309, 7.86], [3.272, 6.515, 10.196], [3.745, 3.914, 9.626], [9.917, 6.79, 4.03], [3.184, 7.181, 5.163], [10.369, 9.618, 6.583], [11.437, 4.721, 4.373], [1.399, 2.831, 10.09], [1.2, 2.441, 3.068], [10.811, 0.505, 7.576], [10.144, 10.284, 0.073], [9.451, 1.615, 0.635], [8.205, 8.121, 5.696], [2.955, 9.945, 7.697], [11.06, 2.147, 5.419], [4.727, 3.916, 0.808], [5.826, 9.428, 1.338], [8.952, 8.234, 1.508], [0.811, 8.2, 5.31]], "Ta": [[6.856, 9.371, 6.446], [9.311, 8.639, 11.133], [0.094, 3.836, 9.332], [5.311, 1.92, 3.806], [2.397, 8.417, 6.669], [3.114, 3.405, 11.382], [9.705, 4.979, 3.367], [6.219, 4.687, 1.923], [3.636, 11.339, 6.426], [3.384, 5.362, 8.462], [9.377, 10.586, 7.976], [4.073, 5.384, 4.835], [2.115, 8.435, 3.718], [8.416, 1.918, 10.571], [6.117, 10.528, 10.989], [10.124, 8.101, 5.378]], "Te": [[3.261, 0.083, 1.464], [11.087, 2.195, 1.642], [7.897, 8.926, 2.953], [10.944, 7.267, 8.631], [3.237, 8.405, 9.962], [0.176, 0.422, 5.861], [6.162, 1.171, 8.087], [0.029, 10.199, 1.624], [0.656, 6.215, 0.689], [7.455, 5.349, 10.326], [9.154, 3.343, 6.659], [6.741, 6.142, 7.086], [4.664, 7.923, 1.305], [1.349, 3.501, 4.617], [8.345, 0.126, 4.345]]}}, "run_times": ["melt and quench on the learned potential PET-MAD-S 1.6 (with VASP's single points, to correct its pressure), 6 runs (101 to 104 atoms): 7,932 to 11,819 s each on 4 vCPUs (AMD EPYC, Intel Xeon).", "r²SCAN+rVV10 relaxation in VASP, 6 runs (101 to 104 atoms): 480 to 1,740 s each on 16 vCPUs (AMD EPYC, Intel Xeon).", "r²SCAN response to a field in VASP, 4 runs (101 to 104 atoms): 2,056 to 3,101 s each on 16 vCPUs (AMD EPYC).", "r²SCAN+rVV10 force constants in VASP, 4 runs (101 to 104 atoms): 688 to 1,068 s each on 16 vCPUs (AMD EPYC).", "r²SCAN+rVV10 elastic constants in VASP, 6 runs (101 to 104 atoms): 789 to 1,578 s each on 16 vCPUs (AMD EPYC).", "HSE06 levels in VASP, 4 runs (101 to 104 atoms): 231 to 328 s each on 16 vCPUs (AMD EPYC, Intel Xeon).", "r²SCAN optical spectrum in VASP, 4 runs (101 to 104 atoms): 528 to 1,117 s each on 16 vCPUs (AMD EPYC, Intel Xeon)."]}